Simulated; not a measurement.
{"subject": "Segregation of B in place of Si, at charge 0, to the Σ3 (112)[1-10] symmetric tilt boundary of Si (diamond)", "series": ["Guests in place of Si at the Σ3 (112)[1-10] symmetric tilt boundary of Si (diamond), in which the guest or its charge changes", "B in place of Si, at charge 0, at the grain boundaries of Si (diamond), in which the boundary changes"], "method": "Plane-wave PAW r²SCAN, at a cutoff of 300 eV, with no spin–orbit coupling, zero-point energy or entropy. The periodic cell has 224 sites and one guest for every 1.45 nm² of the boundary, 10.2 Å from its images. Its size is fixed, and its second boundary is 15.9 Å away. The learned potential PET-MAD proposed forms at the boundary from 96 starts. r²SCAN relaxed 10 of those forms, mostly the likeliest to be lowest, and then 9 distortions of its lowest. The perfect crystal, in a cell of 216 sites, was searched likewise. Throughout, the perfect crystal included, the guest replaces one Si atom. It may prefer another sort of site, which isn't compared here. The boundary has more symmetry than the whole cell, so some of the forms that were relaxed may be near copies. Only the lowest of any that match is listed. A guest beside a vacancy wasn't tried, and a large one may lie lower there. Relaxations ran to 0.015 eV/Å, looser than the program's default, on 3 k-points with a Gaussian smearing of 0.01 eV. Each energy is a single point, with a search for lower electronic states, extrapolated to no smearing. The other cells' meshes are about as dense. The other methods are such single points on r²SCAN's lowest structures, scaled to their own volume of Si: HSE06 (300 eV, lengths × 0.999), DD-PBE0 (300 eV, lengths × 1.0024) and PBEsol (300 eV, lengths × 0.9978). DD-PBE0 is the dielectric-dependent hybrid, with 8.5% of exact exchange, from r²SCAN's ε∞ of the crystal. The hybrids' search is the program's lighter one, without its test of stability. Levels are one-electron energies, averaged over the k-points and counted from the perfect crystal's valence edge in the same method. Up to four near the gap are listed, if they lie in it or have a fifth of their weight near the guest. Neighbours are an element's atoms up to 1.25 times as far as its nearest. A Bader charge is left out where the program warned that the basins are ill-defined. A segregation energy is a form's energy less that of the guest's lowest form in the perfect crystal, so a negative one means that the boundary binds it. For that, the perfect crystal's form was copied to places in the middle of a grain of the same cell and relaxed there, and their mean is the zero. The other methods take one copy, and are corrected by how far that lies from the mean in r²SCAN. Whether the guest would dissolve or precipitate isn't tested.", "known_errors": "In our tests on 11 cases in semiconductors, twice the area moved the lowest segregation energy by 0.02 eV on average (5% of the mean size, and at most 0.15 eV). Harder searches on other potentials found a form over 0.05 eV lower, in the bulk or at the boundary, in none of 20 random cases.", "lab_check": "Too few measurements could be compared to pass or fail our segregation energies in semiconductors. The mean error of r²SCAN was 0.62 eV for 3 enthalpies in polycrystalline Si (52% of their size, with all of ours too weakly bound). The median of three of our higher-energy boundaries stood for a polycrystal.", "clean_boundary": {"method": "r²SCAN", "crystal": "diamond", "sigma": 3, "disorientation_deg": 60.0, "energy_J_m2": 0.426, "excess_volume_A": 0.39, "work_of_separation_J_m2": 2.94, "roomiest_hole_radius_A": 3.09, "roomiest_hole_radius_in_the_bulk_A": 2.36, "repeat_in_coincidence_cells": 2, "found_by": "A search of 14,208 trials on interatomic potentials, ranked by the learned PET-MAD, varied the grains' slide, the boundary's number of atoms and its repeat, at the crystal's composition. r²SCAN relaxed the lowest candidates, and this is the lowest of those that ended soundly, or the simplest that ties with it.", "potential's_drop_across_each_grain_of_this_cell_V": 0.13}, "gap_of_the_perfect_crystal_eV": {"r²SCAN": 0.77, "HSE06": 1.13, "DD-PBE0": 0.99, "PBEsol": 0.47}, "doubts": ["Some of these results are doubtful; see the notes after them."], "in_the_perfect_crystal": [{"form": "in place of Si", "note": "An electron or hole lies mostly in the host's states.", "r²SCAN": {"site_without_the_guest": {"neighbours": "4 Si at a mean 2.36 Å", "Voronoi_volume_A3": 20.2}, "guest_to_neighbours_A": {"Si": [2.08, 2.08, 2.08, 2.08]}, "guest_Voronoi_volume_A3": 14.9, "largest_move_of_the_host_A": 0.27, "guest_Bader_charge_e": -1.44, "levels": []}}], "in_a_grains_middle": [{"form": "in place of Si", "note": "An electron or hole lies mostly in the host's states.", "r²SCAN": {"site_without_the_guest": {"neighbours": "4 Si at a mean 2.36 Å", "Voronoi_volume_A3": 20.2}, "guest_to_neighbours_A": {"Si": [2.08, 2.08, 2.09, 2.09]}, "guest_Voronoi_volume_A3": 14.9, "largest_move_of_the_host_A": 0.28, "guest_Bader_charge_e": -1.42, "levels": [], "copies_from_their_mean_eV": [-0.05, -0.04, -0.03, -0.02, 0.0, 0.15]}, "HSE06": {"levels": []}}], "at_the_boundary": [{"form": "in place of Si, 3.5 Å from the plane (the tightest site)", "note": "An electron or hole lies mostly in the host's states.", "r²SCAN": {"site_without_the_guest": {"neighbours": "4 Si at a mean 2.33 Å", "Voronoi_volume_A3": 18.9}, "guest_to_neighbours_A": {"Si": [2.01, 2.05, 2.06, 2.06]}, "guest_Voronoi_volume_A3": 13.9, "largest_move_of_the_host_A": 0.3, "guest_Bader_charge_e": -1.86, "cell_moment_muB": 0.13, "levels": [], "segregation_energy_eV": -0.21}, "HSE06": {"levels": []}}, {"form": "in place of Si, 3.2 Å from the plane", "note": "An electron or hole lies mostly in the host's states.", "r²SCAN": {"site_without_the_guest": {"neighbours": "4 Si at a mean 2.34 Å", "Voronoi_volume_A3": 20.6}, "guest_to_neighbours_A": {"Si": [2.06, 2.06, 2.06, 2.08]}, "guest_Voronoi_volume_A3": 15.0, "largest_move_of_the_host_A": 0.3, "guest_Bader_charge_e": -1.67, "cell_moment_muB": 0.16, "levels": [], "segregation_energy_eV": -0.09}}, {"form": "in place of Si, 3.2 Å from the plane", "note": "An electron or hole lies mostly in the host's states.", "r²SCAN": {"site_without_the_guest": {"neighbours": "4 Si at a mean 2.35 Å", "Voronoi_volume_A3": 20.4}, "guest_to_neighbours_A": {"Si": [2.07, 2.08, 2.08, 2.09]}, "guest_Voronoi_volume_A3": 15.0, "largest_move_of_the_host_A": 0.29, "cell_moment_muB": 0.17, "levels": [], "segregation_energy_eV": 0.0}}, {"form": "in place of Si, 3.8 Å from the plane", "note": "An electron or hole lies mostly in the host's states.", "r²SCAN": {"site_without_the_guest": {"neighbours": "4 Si at a mean 2.36 Å", "Voronoi_volume_A3": 19.9}, "guest_to_neighbours_A": {"Si": [2.06, 2.08, 2.09, 2.1]}, "guest_Voronoi_volume_A3": 14.7, "largest_move_of_the_host_A": 0.28, "guest_Bader_charge_e": -1.45, "cell_moment_muB": 0.11, "levels": [], "segregation_energy_eV": 0.01}}, {"form": "in place of Si, 3.4 Å from the plane", "note": "An electron or hole lies mostly in the host's states.", "r²SCAN": {"site_without_the_guest": {"neighbours": "4 Si at a mean 2.35 Å", "Voronoi_volume_A3": 19.9}, "guest_to_neighbours_A": {"Si": [2.02, 2.09, 2.09, 2.09]}, "guest_Voronoi_volume_A3": 14.6, "largest_move_of_the_host_A": 0.29, "guest_Bader_charge_e": -1.48, "cell_moment_muB": 0.12, "levels": [], "segregation_energy_eV": 0.02}}, {"form": "in place of Si, 2.0 Å from the plane (the roomiest site)", "note": "An electron or hole lies mostly in the host's states.", "r²SCAN": {"site_without_the_guest": {"neighbours": "4 Si at a mean 2.42 Å", "Voronoi_volume_A3": 22.9}, "guest_to_neighbours_A": {"Si": [2.12, 2.12, 2.15, 2.19]}, "guest_Voronoi_volume_A3": 17.0, "largest_move_of_the_host_A": 0.29, "guest_Bader_charge_e": -0.88, "cell_moment_muB": 0.1, "levels": [], "segregation_energy_eV": 0.6}}], "lowest_form": {"segregation_energy_eV": {"r²SCAN": -0.21, "HSE06": -0.21, "DD-PBE0": -0.21, "PBEsol": -0.16}, "agreement": "The methods agree on the sign. In r²SCAN, HSE06, DD-PBE0 and PBEsol the boundary binds the guest. They span 0.05 eV, or 24% of the largest."}, "structure": {"about": "The lowest form at the boundary, relaxed in r²SCAN, in Å, from the guest outwards. The boundary is normal to z.", "cell": [[11.549, 9.43, 0.0], [-3.85, 9.43, 0.0], [0.0, 0.0, 31.896]], "atoms": "B 0.00 0.00 0.00; Si 0.01 -0.78 -1.86; Si 0.00 2.04 0.17; Si -1.63 -0.66 1.07; Si 1.64 -0.66 1.07; Si 0.00 2.25 2.52; Si -1.22 -3.00 1.39; Si 1.23 -3.00 1.40; Si 1.85 0.83 2.93; Si -1.85 0.83 2.93; Si -1.89 -0.09 -3.10; Si 1.90 -0.09 -3.10; Si 1.91 3.05 -0.79; Si -1.91 3.06 -0.79; Si 0.03 -3.17 -1.95; Si 3.78 -0.19 0.10; Si -3.78 -0.19 0.10; Si -1.93 2.29 -3.03; Si 1.94 2.29 -3.04; Si -3.84 2.17 0.21; Si 3.84 2.17 0.22; Si -1.84 -3.95 -0.74; Si 1.87 -3.99 -0.70; Si -3.84 -0.91 -2.08; Si 3.84 -0.91 -2.08; Si 3.83 2.08 2.55; Si -3.83 2.09 2.55; Si 0.00 3.04 -4.16; Si -3.85 -3.25 -1.84; Si 1.86 -0.08 5.09; Si -1.86 -0.08 5.09; Si 1.82 -3.98 3.50; Si -1.82 -3.98 3.50; Si -0.01 4.22 3.84; Si -1.91 -0.87 -5.31; Si 1.92 -0.86 -5.32; Si 0.03 -3.99 -4.16; Si 1.23 -2.37 5.15; Si -1.23 -2.37 5.16; Si 1.98 5.43 -0.73; Si -5.81 -0.76 1.21; Si 5.81 -0.76 1.21; Si 0.00 0.87 6.19; Si -1.93 -3.24 -5.20; Si -0.01 6.17 -1.83; Si -3.84 3.07 -4.17; Si 0.00 -0.09 -6.45; Si 3.86 3.05 -4.19; Si 1.95 -3.22 -5.32; Si 5.76 -0.08 -3.15; Si -5.76 -0.08 -3.15; Si -5.81 0.85 2.96; Si 5.74 3.10 -0.80; Si 5.81 0.85 2.96; Si -1.89 -6.32 -0.81; Si 0.00 -5.44 3.90; Si 3.84 3.97 3.92; Si -0.02 5.40 -4.09; Si 0.00 2.27 -6.39; Si 2.03 5.43 3.52; Si 0.00 3.25 6.08; Si 5.77 2.29 -3.04; Si -3.87 -4.02 -4.10; Si 2.61 6.39 1.41; Si -5.84 -3.96 -0.72; Si -3.84 0.67 6.16; Si 3.84 0.66 6.16; Si -3.83 -0.08 -6.44; Si 3.84 -0.09 -6.45; Si -3.84 -5.21 3.87; Si 3.85 6.18 -1.98; Si -5.84 -0.08 5.11; Si 5.84 -0.07 5.11; Si -3.83 2.28 -6.39; Si 3.86 2.27 -6.40; Si -3.85 3.07 6.10; Si 3.85 3.06 6.12; Si 3.88 5.41 -4.20; Si -5.76 -0.86 -5.36; Si 5.77 -0.88 -5.35; Si -5.88 -4.01 3.52; Si -1.91 -7.13 -3.05; Si -3.84 -7.11 0.21; Si 1.85 -3.17 7.29; Si -1.84 -3.16 7.32; Si 5.08 6.39 1.42; Si 1.91 6.19 -5.21; Si 1.92 3.02 -7.51; Si -1.92 3.07 -7.51; Si 0.01 0.02 8.41; Si -1.95 3.90 7.23; Si 1.95 3.90 7.25; Si -5.75 -3.22 -5.32; Si -3.85 -6.38 -4.17; Si -3.85 -7.19 2.55; Si -6.47 -2.37 5.15; Si -1.93 -4.04 -7.41; Si -0.02 -0.87 -8.67; Si 1.94 -3.99 -7.58; Si 0.02 -2.35 8.52; Si 2.62 7.06 5.16; Si -0.08 -3.23 -8.61; Si -3.85 -0.03 8.40; Si 3.85 -0.04 8.41; Si -1.89 -5.52 7.25; Si 1.91 5.39 -7.41; Si 3.84 -2.40 8.34; Si -3.84 -6.18 6.10; Si -3.86 -2.40 8.34; Si -3.81 -0.86 -8.66; Si 3.87 -0.87 -8.67; Si 3.85 8.54 -2.12; Si -1.93 0.76 9.52; Si 1.93 0.77 9.53; Si 2.01 6.26 7.32; Si -5.85 -3.17 7.30; Si -3.76 -3.22 -8.63; Si 5.78 3.07 -7.52; Si -1.92 -0.02 -9.80; Si 1.93 -0.21 -9.82; Si 5.75 3.90 7.24; Si -1.92 -6.41 -7.50; Si -1.93 3.12 9.45; Si 1.93 2.17 -9.72; Si 1.93 3.13 9.47; Si 3.85 9.42 0.00; Si -1.92 2.38 -9.76; Si -5.76 -4.00 -7.59; Si -3.85 -7.16 -6.39; Si 0.08 6.20 -8.63; Si 5.77 0.76 9.52; Si -5.76 0.77 9.53; Si 0.02 -3.15 10.72; Si -3.85 -8.56 6.21; Si -0.01 3.89 10.56; Si 3.77 6.20 -8.61; Si 0.07 3.12 -10.82; Si 5.78 -0.03 -9.80; Si -5.77 -0.21 -9.82; Si 5.77 3.12 9.45; Si -0.69 -4.02 -10.77; Si -1.92 -6.30 9.47; Si 5.78 2.38 -9.76; Si -3.87 -3.17 10.60; Si 3.87 7.07 8.52; Si 3.79 3.12 -10.82; Si -1.93 -0.02 11.74; Si 3.86 3.91 10.57; Si -3.14 -4.02 -10.77; Si 1.93 -0.01 11.77; Si 0.01 -5.52 10.57; Si 3.85 9.34 -6.45; Si 0.70 5.41 -10.78; Si -1.95 -2.38 11.73; Si -1.92 -0.93 -12.00; Si 1.95 -2.36 11.83; Si 1.93 -1.17 -12.05; Si -1.92 -7.26 -9.72; Si -0.02 6.26 10.61; Si 3.16 5.41 -10.77; Si -0.06 -6.31 -10.82; Si -3.86 -5.54 10.56; Si -0.10 -2.39 -12.42; Si 3.83 8.56 -8.67; Si -0.01 0.74 12.88; Si 3.87 6.27 10.72; Si -3.78 -6.31 -10.82; Si 5.77 -0.02 11.75; Si -5.77 -0.01 11.77; Si -0.01 3.11 12.77; Si 0.05 2.20 -12.98; Si -3.74 -2.38 -12.41; Si -3.84 -9.41 8.42; Si 3.96 -2.38 -12.41; Si 5.78 -0.93 -12.00; Si -5.75 -2.36 11.83; Si -5.77 -1.17 -12.05; Si -3.84 0.74 12.89; Si 3.86 0.74 12.89; Si -1.92 0.95 -13.38; Si 1.93 0.79 -13.39; Si -3.83 3.11 12.78; Si 3.81 2.20 -12.98; Si 3.87 3.11 12.78; Si -3.89 2.20 -12.98; Si 1.90 7.05 11.73; Si -1.94 -3.17 13.94; Si 1.92 3.92 13.80; Si -1.92 3.96 13.85; Si 1.94 -3.14 14.10; Si -5.77 0.79 -13.39; Si 5.78 0.95 -13.38; Si 3.75 7.05 -12.41; Si -3.86 -6.32 12.77; Si -0.69 -3.34 -14.53; Si -1.92 -5.51 13.80; Si -0.03 -0.06 15.13; Si 0.08 3.80 -14.73; Si -3.15 -3.34 -14.52; Si -3.80 -7.23 -12.98; Si -0.07 -2.43 15.20; Si 1.91 6.26 13.94; Si 5.78 3.96 13.85; Si -5.76 -3.14 14.10; Si -3.81 -0.06 15.14; Si 3.88 -0.06 15.14; Si 3.78 3.80 -14.73; Si 0.70 6.09 -14.52; Si -0.07 -5.63 -14.73; Si -1.92 0.86 -15.72; Si -3.78 -2.43 15.22; Si 1.93 0.72 -15.74; Si 3.92 -2.43 15.22; Si -3.86 -8.69 12.88; Si 3.16 6.09 -14.53; Si -3.77 -5.63 -14.73; Si -1.92 3.23 -15.86; Si 1.93 3.04 15.93; Si 5.78 0.86 -15.72; Si -5.77 0.72 -15.74; Si 3.78 7.00 15.20; Si 5.78 3.23 -15.86; Si -1.92 -6.39 15.93; Si 3.82 9.36 15.13"}, "notes_on_the_results": {"doubts": ["The copies in a grain's middle span 0.20 eV, so it's unlike the perfect crystal, and the zero is rough.", "In r²SCAN, in the perfect crystal, an electron or hole lies mostly in the host's states and not at the guest, so the energy depends on the cell's size and k-points.", "In r²SCAN, HSE06, DD-PBE0 and PBEsol, in a grain's middle and at the boundary, an electron or hole lies mostly in the host's states and not at the guest, so the energy depends on the cell's size and k-points.", "In DD-PBE0, in a grain's middle and at the boundary, the program questioned a state or an energy (uneven_filling)."]}, "run_times": ["relaxations with the learned potential PET-MAD, which propose the guest's sites, 2 runs (216 to 224 atoms): 52 to 312 s each on 16 vCPUs (AMD EPYC).", "r²SCAN relaxation, 31 runs (216 to 224 atoms): 67 to 4,573 s each on 8 vCPUs (AMD EPYC, Intel Xeon).", "r²SCAN relaxation, in which at least one calculation stopped for want of memory: 461 s on 8 vCPUs (AMD EPYC).", "r²SCAN relaxation (216 atoms): 30 s on one H200.", "r²SCAN single point, with a search for lower electronic states, in the DFT code, 16 runs (216 to 224 atoms): 238 to 1,993 s each on 8 vCPUs (AMD EPYC, AMD EPYC 9755, Intel Xeon).", "r²SCAN band edges of the perfect crystal (2 atoms): 3 s on 16 vCPUs (AMD EPYC).", "HSE06 stresses of the perfect crystal, for its lattice, in the DFT code (2 atoms): 7 s on 16 vCPUs (AMD EPYC).", "HSE06 single point, with a search for lower electronic states, in the DFT code, 3 runs (224 atoms): 24 to 56 s each on one H100.", "HSE06 band edges of the perfect crystal (2 atoms): 5 s on 16 vCPUs (AMD EPYC).", "r²SCAN electronic permittivity of the perfect crystal (2 atoms): 3 s on 16 vCPUs (AMD EPYC).", "DD-PBE0 stresses of the perfect crystal, for its lattice, in the DFT code (2 atoms): 12 s on 16 vCPUs (AMD EPYC).", "DD-PBE0 single point, with a search for lower electronic states, in the DFT code, 3 runs (224 atoms): 26 to 36 s each on one H100.", "DD-PBE0 band edges of the perfect crystal (2 atoms): 5 s on 16 vCPUs (AMD EPYC).", "PBEsol stresses of the perfect crystal, for its lattice, in the DFT code (2 atoms): 3 s on 16 vCPUs (AMD EPYC).", "PBEsol single point, with a search for lower electronic states, in the DFT code, 3 runs (224 atoms): 258 to 510 s each on 8 vCPUs (AMD EPYC, Intel Xeon 6975P-C).", "PBEsol band edges of the perfect crystal (2 atoms): 3 s on 16 vCPUs (AMD EPYC)."]}